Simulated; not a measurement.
{"formula": "IrPt2B2", "space_group": "C2/m", "property": "electric field gradients and quadrupole couplings", "method": {"name": "r²SCAN", "program": "dft", "known_error": "These runs use's own PAW data, which differ from the ground state's."}, "notes": ["The gradients are for atoms at rest. Vzz is the tensor's principal value of largest size. A coupling is the size of eQVzz/h, for the isotope's tabulated quadrupole moment Q (Stone, IAEA, INDC(NDS)-0833, 2021). A site's number counts its element's sites in the structure's order.", "Spin–orbit coupling is left out, which can move the gradients at and beside Ir and Pt. In our tests it moved some heavy elements' by next to nothing, and Bi's in Bi₂Se₃ by over half."], "caution": "Some of these results are doubtful; see the notes after them.", "structure": {"cell": {"a": 12.499, "b": 3.569, "c": 5.593, "beta": 102.45}, "sites": [["Ir", "4i", 0.2261, 0, 0.1945], ["Pt", "4i", 0.0972, 0, 0.7004], ["Pt", "4i", 0.4347, 0, 0.7526], ["B", "4i", 0.2551, 0, 0.5803], ["B", "4i", 0.3828, 0, 0.0819]], "relaxed_in": "r²SCAN", "starting_structure": "a calculated one from the Alexandria database"}, "values": {"sites": {"Ir": {"Vzz_1e21_V_per_m2": -2.85, "asymmetry": 0.2, "Vzz_axis": "at 30° to its shortest bond (to B)", "isotope": "191Ir", "quadrupole_coupling_size_MHz": 56.2, "highest_NQR_line_MHz": 28.3}, "Pt1": {"Vzz_1e21_V_per_m2": -15.8, "asymmetry": 0.41}, "Pt2": {"Vzz_1e21_V_per_m2": 18.1, "asymmetry": 0.62}, "B1": {"Vzz_1e21_V_per_m2": -0.86, "asymmetry": 0.78, "isotope": "11B", "quadrupole_coupling_size_MHz": 0.848, "highest_NQR_line_MHz": 0.465}, "B2": {"Vzz_1e21_V_per_m2": -0.72, "asymmetry": 0.78, "isotope": "11B", "quadrupole_coupling_size_MHz": 0.707, "highest_NQR_line_MHz": 0.388}}}, "ground_state": {"method": "r²SCAN", "program": "dft", "energy_above_hull_meV_per_atom": 75, "magnetic_order": "none"}, "notes_on_the_results": {"notes": ["At Ir, a coarser mesh of k-points changes the gradient by 5%.", "By Löwdin's projections in the DFT code, Ir's d orbitals hold 7.84 electrons, and dxy + dx²−y² − (dxz + dyz)/2 − dz² is +0.09, with z along the axis of Vzz. These counts move charge from anions to cations, so they compare only between sites with like neighbours, and to about 0.03 electron. A positive imbalance makes Vzz more positive, but uneven p orbitals, which aren't counted, often outweigh it.", "The gradient at Pt1 and Pt2 is what is left of large parts that cancel.", "The gradient at Ir is less sure than the known error says.", "At Pt1, Pt2, B1 and B2, a coarser mesh of k-points may change the gradient by up to a quarter, or by 0.04 × 10²¹ V/m² where it is small.", "We haven't compared a gradient at Pt1 and Pt2 with measurement, so the known error doesn't cover it."]}, "run_times": {"this_property": ["r²SCAN single point with electric field gradients (10 atoms, 3,600 k-points): 30 s on 16 vCPUs (Intel Xeon).", "r²SCAN single point with electric field gradients on a coarser k-mesh as a check (10 atoms, 1,728 k-points): 80 s on 4 vCPUs (Intel Xeon).", "r²SCAN single point (10 atoms, 756 k-points): 16 s on 16 vCPUs (AMD EPYC).", "Together these used 18 vCPU-minutes."]}}